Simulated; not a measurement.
{"formula": "Y3Cu4Ge4", "space_group": "Immm", "property": "Bader charges", "method": {"name": "r²SCAN, with Bader's analysis of the density", "program": "our DFT code", "known_error": "In our tests on over 100 crystals, our DFT code's and VASP's mean charges of an element differed by 0.01 e in the median, and by about 0.3 e at most, in perchlorates, where our DFT code's match a calculation with all the electrons."}, "notes": ["Sites are numbered by element in the order of the structure's list, and are given only where an element's atoms differ by 0.05 e or more.", "A Bader charge is not an oxidation state: in a salt it's usually smaller, and in an alloy it also counts how the atoms share the space.", "Our own script averages the atoms' charges, and gives any maximum of the density on a bond between two like atoms of a non-metal or metalloid to those atoms.", "Electrons between the atoms, as in an electride, count as an atom's unless the density has a maximum there.", "The remaining notes are on the crystal's structure and ground state.", "A crystal with this formula and space group has been made, but this one began from another, predicted structure, and needn't have the same arrangement of atoms."], "structure": {"cell": {"a": 4.017, "b": 4.087, "c": 24.267}, "sites": [["Y", "2a", 0, 0, 0], ["Y", "4j", 0.5, 0, 0.3503], ["Cu", "4i", 0, 0, 0.2508], ["Cu", "4j", 0.5, 0, 0.096], ["Ge", "4i", 0, 0, 0.4489], ["Ge", "4j", 0.5, 0, 0.1926]], "relaxed_in": "r²SCAN", "starting_structure": "a calculated one from the Alexandria database"}, "values": {"mean_charges_e": {"Y": 1.73, "Cu": -0.42, "Ge": -0.88}, "charges_of_unlike_sites_e": {"Cu1": -0.21, "Cu2": -0.64, "Ge1": -0.96, "Ge2": -0.79}, "mean_basin_volumes_Å3": {"Y": 15.8, "Cu": 16.2, "Ge": 21.8}}, "ground_state": {"method": "r²SCAN", "program": "our DFT code", "energy_above_hull_meV_per_atom": 26, "magnetic_order": "none"}, "notes_on_the_results": {"notes": ["The remaining notes are on the crystal's structure and ground state.", "The crystal lies 26 meV per atom above another structure of this formula, one from the Materials Project in space group Immm too but with its atoms arranged differently."]}, "run_times": {"this_property": ["Our DFT code, r²SCAN single point with Bader charges (11 atoms, 560 k-points): 26 s on 16 vCPUs (Intel Xeon)."]}}